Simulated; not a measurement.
{"property": "core-level binding energies and their shifts (XPS)", "surface": "Ru(0001), with a quarter layer of O in hcp hollows (2×2)", "species": "CF3 (trifluoromethyl radical), adsorbed whole. Its C is bonded to 1 Ru of the surface.", "structure_from": "r²SCAN+rVV10 in our DFT code relaxed it, after a search with a learned potential. It's the lowest structure found in which the adsorbate stays whole, and its reactions, which may lead lower, weren't searched for. In that functional it lies at -2.28 eV from the clean slab and the free adsorbate.", "series": ["Core levels after adsorption of CFx on Ru(0001), with a quarter layer of O in hcp hollows (2×2), changing the number of F", "Core levels after adsorption of CF3 on the metals, nitrides and oxides that meet in selective deposition, changing the surface", "Core levels after adsorption of CF3 on Ru(0001), changing how the surface is ended"], "slab": "The slab was cut from the bulk crystal, with 4 atomic layers. The lowest 2 are held at the bulk's places. Here its cell has 64 Ru, 4 O, C and 3 F in all, on 1.01 nm², which makes 0.99 of the added species per nm².", "definition": "A binding energy is the energy that takes one electron out of that atom's core shell, with the other electrons relaxed and the nuclei held, as in the main line of an X-ray photoelectron spectrum (XPS). It counts from the Fermi level. For a shift from a gas, the clean face's work function is added. A shift is this line less the other, so that a positive one is a higher binding energy. Its initial-state part is the change in the depth of the shell's Kohn–Sham level without a hole, and its final-state part is the rest, which is negative where the hole is better screened. Satellites, multiplets and vibrations are left out.", "method": "Plane-wave PAW DFT in VASP 6.6.1, in r²SCAN, RPBE and PBEsol, all on that one structure, with a cutoff of 450 eV, real-space projectors, Gaussian smearing of 0.15 eV, a shifted 3×3 mesh, and the Coulomb kernel cut off across the vacuum. The PAW files are Ru, O, C and F. Each energy is the difference of two self-consistent total energies, with and without the hole (ΔSCF). The hole is spherical and has no spin, and the rest of the core is frozen. The runs have no spin. The electron goes to the Fermi level. Our own classical correction, for a charge and its mirror image with the calculated dipole, takes out the repulsion of the hole's periodic images. Charges are Bader's, from critic2, and count the hole's own. They're only a rough guide to a shift, since a hole makes its atom's basin swell, and the border between two atoms of one element moves easily. So a species' gain of Bader electrons overstates what the hole draws from the slab, most of all where its atom is bonded to the surface. A bond here is a distance within about 0.4 Å of the sum of two covalent radii.", "scale": "The calculation gives only differences, so each functional is made to match one measured line of each element, which no shift depends on: C 1s at 290.84 eV in CH4 gas (as given by Wang and Chong, 2025); F 1s at 694.31 eV in HF gas (as given by Beach, 1985); Ru 3d5/2 at 280 eV from the Fermi level in ruthenium (as given by the X-Ray Data Booklet).", "known_errors": "Our lab check was on faces of metals, clean and with atoms or small molecules. r²SCAN missed 19 measured shifts of the substrate's own top atoms by 0.07 eV on average, or 20% of their mean size (RPBE by 0.06 eV and PBEsol by 0.06 eV), and by 0.1 at most, and had the right sign in 15 of the 15 of 0.2 eV or more. It missed 34 binding energies by 0.20 eV on average, or 0.05% (RPBE by 0.26 eV and PBEsol by 0.27 eV), and by 0.7 at most. In a change of those from one species or surface to another it missed by 0.29 eV, or 23% of the changes' mean size. That met our own marks. It had no case like this one, with such a species on this sort of substrate, so these values' errors may be larger. On the molecules by which we chose the PAW files, r²SCAN's shifts differed on average from those of all-electron PySCF, whose whole core relaxes, by 0.05 eV for C (1%; 10 molecules; 0.03 eV in the final-state part alone), 0.03 eV for F (3%; 8 molecules; 0.01 eV in the final-state part alone) and 0.34 eV for Ru (5%; 3 molecules; 0.07 eV in the final-state part alone). In tests on Al, Cu or Ru, a line moved by 0.02 eV on average and 0.07 at most with the holes twice as far apart, at the same coverage (6 holes, in PBEsol); by 0.01 eV on average and 0.02 at most with a finer k-mesh (6 holes, in PBEsol); by 0.04 eV on average and 0.14 at most with a cutoff of 600 eV and exact projectors (6 holes, in r²SCAN). At the top of a tall species the holes' distance moved one by 0.11 eV. No thicker slab of a metal was tested. No shift of a surface species from a free molecule was checked against measurements, and such a one also has the error of the face's vacuum level. The lines are for this coverage, and include the field of the species in the other cells. In three PBEsol tests outside metals, a quarter of the coverage moved a line by 0.14 to 0.37 eV, or 14 to 27% of the species' change to the vacuum level. A line also depends on its structure: bonds 0.02 Å shorter moved one molecule's Hf 4f by 0.22 eV.", "substrate": {"about": "Its own lines are of a hole in a supercell of 96 atoms of the bulk crystal, at the slab's calculated lattice. The scales' crystals have lattices of their own, so even a pure metal's line can differ a little from the one that sets its scale.", "binding_energy_eV": {"Ru 3d5/2": {"r²SCAN": 279.99, "RPBE": 280.0, "PBEsol": 279.99}}, "clean_face's_work_function_eV": {"r²SCAN": 5.21, "RPBE": 5.02, "PBEsol": 5.3}, "work_function_with_the_species_in_r²SCAN_eV": 5.73}, "lines": [{"line": "C 1s", "atom": "C1", "which_is": "C in CF3, bonded to 3 F, and to Ru of the surface", "atoms_like_it_with_itself": 1, "bond_lengths_ang": {"F": [1.37, 1.37, 1.37], "surface Ru": [2.12]}, "height_over_the_clean_face's_outermost_heavy_atom_ang": 0.9, "binding_energy_eV": {"r²SCAN": 288.96, "RPBE": 288.85, "PBEsol": 288.97}, "shifts": [{"from": "free CH4's C bonded to 4 H", "eV": {"r²SCAN": 3.33, "RPBE": 3.03, "PBEsol": 3.43}, "initial-state_part_in_r²SCAN_eV": 6.68, "final-state_part_in_r²SCAN_eV": -3.35}], "in_r²SCAN": {"bader_charge_without_and_with_the_hole_e": [1.59, 0.87], "species'_gain_of_bader_electrons_with_the_hole": 0.62, "correction_for_the_hole's_images_already_included_eV": -0.03}}, {"line": "F 1s", "atom": "F2", "which_is": "F in CF3, bonded to C", "atoms_like_it_with_itself": 3, "bond_lengths_ang": {"C": [1.37]}, "height_over_the_clean_face's_outermost_heavy_atom_ang": 1.5, "binding_energy_eV": {"r²SCAN": 685.55, "RPBE": 685.55, "PBEsol": 685.58}, "shifts": [{"from": "free HF's F bonded to H", "eV": {"r²SCAN": -3.55, "RPBE": -3.74, "PBEsol": -3.43}, "initial-state_part_in_r²SCAN_eV": 0.66, "final-state_part_in_r²SCAN_eV": -4.21}], "in_r²SCAN": {"bader_charge_without_and_with_the_hole_e": [-0.68, 0.03], "species'_gain_of_bader_electrons_with_the_hole": 0.41, "correction_for_the_hole's_images_already_included_eV": -0.08}}, {"line": "Ru 3d5/2", "atom": "Ru3", "which_is": "surface Ru bonded to 9 Ru, and to C of the species", "atoms_like_it_with_itself": 1, "bond_lengths_ang": {"Ru": "2.59 to 2.71", "species C": [2.12]}, "height_over_the_clean_face's_outermost_heavy_atom_ang": -1.2, "binding_energy_eV": {"r²SCAN": 279.58, "RPBE": 279.61, "PBEsol": 279.61}, "shifts": [{"from": "the substrate's own line", "eV": {"r²SCAN": -0.41, "RPBE": -0.39, "PBEsol": -0.38}, "initial-state_part_in_r²SCAN_eV": -0.45, "final-state_part_in_r²SCAN_eV": 0.04}], "in_r²SCAN": {"bader_charge_without_and_with_the_hole_e": [0.11, -0.22], "correction_for_the_hole's_images_already_included_eV": 0.0}}], "agreement_of_the_functionals": {"shifts_whose_sign_they_agree_on": 3, "shifts_whose_sign_they_disagree_on": 0, "their_mean_span": "0.25 eV, or 10% of the shifts' mean size"}, "clean_face's_top_atoms'_binding_energies_in_r²SCAN_eV": ["Ru bonded to O and 9 Ru, 1.1 Å deep: 280.10", "Ru bonded to 9 Ru, 1.2 Å deep: 279.49", "Ru bonded to 12 Ru, 3.2 Å deep: 280.20"], "structure": {"about": "In Å, with z along the outward normal. The atoms with lines are numbered, and the rest of the species and the slab's nearest atoms follow.", "cell_ang": [[10.788, 0.0, 0.0], [-5.394, 9.343, 0.0], [0.0, 0.0, 19.0]], "atoms": ["C1 0.00 0.00 0.00", "F2 1.08 0.63 0.55", "Ru3 -0.01 0.00 -2.12", "F -1.08 0.62 0.55", "F 0.01 -1.25 0.55", "Ru 0.00 -1.58 -4.17", "Ru -1.38 0.79 -4.18", "Ru 1.36 0.79 -4.17", "Ru -1.28 -2.39 -2.08", "Ru -2.71 0.09 -2.08", "Ru 1.27 -2.39 -2.08", "Ru -1.44 2.30 -2.08", "Ru 2.70 0.09 -2.08", "Ru 1.43 2.29 -2.08", "O 2.71 -1.57 -0.96", "O 0.00 3.12 -0.96", "O -2.71 -1.57 -0.96"]}, "run_times": ["the ground state of a slab in VASP, in PBEsol and then RPBE and then r²SCAN (72 atoms): 1,156 s on 16 vCPUs (Intel Xeon).", "a core hole of a slab in VASP, in PBEsol and then RPBE and then r²SCAN, 3 runs (72 atoms): 1,141 to 1,778 s each on 16 vCPUs (AMD EPYC)."]}